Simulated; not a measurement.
{"formula": "V6RhPd", "space_group": "Pm-3", "property": "magnetic ground state among collinear orders", "method": {"name": "r²SCAN", "program": "dft", "known_error": "On metals of V to Ni other than oxides and halides in our tests, it told rightly whether a magnet has a net moment or is an antiferromagnet in 82 of 96, made strong magnets' net moments 14% too large on average, and gave moments to 13 of 22 that have no magnetic order. Its competing phases and elements may have used any of our builds. Put on one zero, their energies agreed within 0.13 meV per atom in nine of ten, but about one magnetic run in fifty ended in another state."}, "notes": ["The moments are spins alone, and a site's is that within a sphere whose radius is about 0.4 of its atom's shortest bond.", "Plain r²SCAN's moments in the antiferromagnetic metals that we tested were about right where the measured ones are large, but 1 to 2 μB too high where those are about 2 μB or less. Plain r²SCAN also gives moments, small or large, to many metals that have no magnetic order."], "caution": "Some of these results are doubtful; see the notes after them.", "values": {"magnetic_order": "antiferromagnetic", "kind_of_order_is_decided_in_this_method": false, "net_moment_μB_per_formula_unit": 0.0, "site_moments_μB": {"V": [0.53, -0.53, 0.0]}, "list_of_orders": [{"order": "the ground state's order (spins opposed in all of the V–V pairs at 2.36 Å)", "energy_meV_per_magnetic_atom": -3.0}, {"order": "spins opposed in all of the V–V pairs at 2.36 Å and half at 2.92 Å", "energy_meV_per_magnetic_atom": -2.2}, {"order": "no moments", "energy_meV_per_magnetic_atom": 0}]}, "structure": {"cell": {"a": 4.765}, "sites": [["V", "6f", 0.2479, 0, 0.5], ["Rh", "1a", 0, 0, 0], ["Pd", "1b", 0.5, 0.5, 0.5]], "relaxed_in": "r²SCAN", "starting_structure": "a calculated one from the Open Quantum Materials Database"}, "ground_state": {"method": "r²SCAN", "program": "dft", "energy_above_hull_meV_per_atom": 13}, "notes_on_the_results": {"notes": ["By their coarse meshes of k-points, the list's energies can be several meV off.", "The magnetic order is undecided, since the lowest states are too close to rank with confidence. The values are for one of them. Spins are opposed in all of the V–V pairs at 2.36 Å and in all at 2.40 Å. The spins form alternating (100) layers, 2.4 Å apart. DFT often gives a metal weak moments that the real one lacks, so this one's may not be real.", "This is the lowest state found from 11 collinear starts. The list's distances and energies, per magnetic atom, are from rougher runs with fewer k-points, on the structure relaxed from parallel spins. With the two compared states relaxed and with the full k-points, this state lies 3.0 meV per magnetic atom below the state without moments. The atoms that count as magnetic here are 1/3 of the V."]}}